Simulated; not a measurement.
{"formula": "Nb2V3Cr", "space_group": "R-3m", "property": "surface energy and work function", "of": {"face": "(0 1 -1 2)", "termination": "half a plane of V, with Nb at 0.88 Å beneath it as cut"}, "method": {"name": "r²SCAN on a slab", "program": "dft", "known_error": "In our r²SCAN tests, work functions were 0.2 eV too low on average and up to 0.7 (37 faces of 16 crystals), and five elements' mean surface energies within 21% of measurement; compounds' are untested."}, "notes": ["The slab has no spin, so any moment that Cr would take up at the face is left out.", "The surface stress is rough: in our test on one face of a metal, it went from 0.8 to 1.9 N/m with the mesh and the thickness.", "The cut leaves half of one plane on each side, and a face that ends in a whole plane can have very different values.", "The slab is bare and stoichiometric. A learned potential (PET-OMat) chose its cut and starting positions, from which r²SCAN relaxed it. A reconstruction may have been missed, and no other thickness was tried."], "structure": {"cell": {"a": 5.054, "c": 12.02}, "sites": [["Nb", "6c", 0, 0, 0.375], ["V", "9d", 0.5, 0, 0.5], ["Cr", "3a", 0, 0, 0]], "relaxed_in": "r²SCAN", "starting_structure": "a calculated one from the Alexandria database", "slab": {"atoms": 48, "thickness_A": 14.2, "surface_cell": {"a": 5.05, "b": 9.91, "gamma": 90.0}}}, "values": {"surface_energy_J_per_m2": 3.12, "work_function_eV": 3.88, "tensile_surface_stress_averaged_over_directions_N_per_m": 3.7, "outer_atoms_move_out_from_slab_middle_A": {"V": -0.12}}, "ground_state": {"method": "r²SCAN", "program": "dft", "energy_above_hull_meV_per_atom": 0, "magnetic_order": "none"}, "notes_on_the_results": {"notes": ["Relaxing forms new V–V bonds of 1.89 Å in place of severed ones.", "The cut breaks 31.9 Nb–V (2.90 to 2.94 Å), 8.0 Nb–Cr (2.96 Å), 8.0 Nb–Nb (3.09 Å), 8.0 V–Cr (2.48 Å) and 8.0 V–V (2.53 Å) bonds per nm², for the two new faces together.", "Another cut of this face gives 3.08 J/m², as the mean of its two sides."]}, "run_times": {"this_property": ["The learned potential PET-OMat, first guess at the structure, which DFT may not use (6 atoms): 10 s on 4 vCPUs (AMD EPYC).", "The learned potential PET-OMat, screening and relaxations of candidate slabs, 4 runs (at most 112 atoms): from 50 s (1 face) to 4.0 min (12 faces) on 16 vCPUs (AMD EPYC), summing to 6.8 min.", "r²SCAN relaxation in a fixed cell, 4 runs (cell with vacuum): from 48 s (24 atoms, 64 k-points, 5 steps) to 4.9 min (48 atoms, 32 k-points, 10 steps) on 16 vCPUs (Intel Xeon), summing to 9.1 min.", "r²SCAN single point, 5 runs: from 58 s (24 atoms, 121 k-points, cell with vacuum) to 3.0 min (48 atoms, 66 k-points, cell with vacuum) on 16 vCPUs (Intel Xeon), summing to 8.1 min.", "r²SCAN single point, 3 runs (6 atoms): from 66 s (1,936 k-points) to 2.4 min (2,299 k-points) on 4 vCPUs (Intel Xeon), summing to 4.6 min.", "Together these used 6.7 vCPU-hours.", "These runs were for 4 cuts of its faces together."]}}